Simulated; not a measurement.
{"material": "amorphous SiO₂/largely crystalline HfO₂ with an oxide layer of 50% Ac and 50% Tl, at 3.6×10¹⁴ cations/cm²", "family": "thinner and thicker dipole layers between amorphous silica and largely crystalline hafnia", "design": {"dopant": "Ac", "codopant": "Tl", "share": 50, "cations": 4}, "added_cations_1e14_per_cm2": {"Ac": 1.81, "Tl": 1.81}, "method": "Learned potentials made this structure. NEP89 quenched the two films, and PET-MAD relaxed them, and then, with every mass set to 25 u, melted the middle of the stack at 5000 K, held it at 3200 K for 4.5 ps, cooled it to 1400 K in 9 ps and then to 100 K, and relaxed it. r²SCAN at 500 eV (PAW, Γ point, dipole correction) then relaxed it for up to 12 steps, towards 0.12 eV/Å. Atoms tagged 0 stayed where the potentials put them, and those tagged 2 moved as one body. The undoped stacks' and crystalline oxides' values were calculated beforehand in the DFT code, with the same PAW files. A threshold shift is the vacuum step of a blank, which is the same stack with a layer of HfO₂, less this stack's. The blank's layer has as many cations as this one. What HSE06 adds to the blank is taken from a blank with eight. No cell was tested for whether bonds still join the silica to the hafnia.", "check_against_measurements": "At this dose the method failed its check. With La, Al and Y, mean shifts from the blank were 0.165 V off, where predicting no shift gives 0.166, though the three came out in the measured order. From the stack with no layer, which wasn't the check's zero, they were 0.05 V off. The measured values were interpolated or scaled from other doses, and the other elements and quantities are unchecked at this one. No measured shift was compared for Ac. No measured shift was compared for Tl.", "limits": "There is no silicon channel, gate metal or fixed charge, and the layer was put at the interface by hand. The potentials have no explicit long-range electrostatics. PET-MAD's energies favour large dipoles more than r²SCAN's do, so it probably exaggerates differences between layers. The slab's free faces can set its gap. The melt's height is fixed by an assumed volume for each oxide, which the added thickness mostly repeats.", "note": "This is one small glass. Its step scatters from glass to glass by 0.6 to 1.2 V, depending on the layer, so only the mean of many is a prediction. A state's shares are as the DFT code divides it among the atoms, and another division would give other shares.", "zero_of_the_shifts": "The blank only adds HfO₂ to HfO₂, which should shift nothing, yet its vacuum step lies 0.21 ± 0.05 V from that of the stack with no layer, for an unknown cause. So the zero of these shifts is unsure by about that much, and those from the blank were mostly more negative than the measured ones.", "threshold_shift_of_all_cells_V": {"mean": -0.551, "standard_error": 0.073, "cells": 127, "mean_from_the_stack_with_no_layer": -0.332}, "r2SCAN": {"vacuum_step_hafnia_less_silica_eV": -0.814, "slab_gap_eV": 3.225, "highest_filled_state_shares": {"Si": 0.03, "O": 0.94, "Hf": 0.01, "Ac": 0.01, "Tl": 0.0}, "lowest_empty_state_shares": {"Si": 0.22, "O": 0.42, "Hf": 0.0, "Ac": 0.03, "Tl": 0.32}, "threshold_shift_V": -1.159, "largest_force_left_eV_per_angstrom": 0.098, "dopants": {"Ac": {"effective_coordination_number": 5.43, "oxygen_bond_angstrom": 2.508, "share_of_its_oxygens_on_Si": 0.64, "share_of_its_oxygens_on_Hf": 0.55}, "Tl": {"effective_coordination_number": 5.8, "oxygen_bond_angstrom": 2.793, "share_of_its_oxygens_on_Si": 0.87, "share_of_its_oxygens_on_Hf": 0.4}}, "Si_O_Si_bridges": 40, "oxygens_on_one_Si": 15, "O_O_bonds": 0}, "structure_from_the_learned_potentials": {"cell_angstrom": [10.5, 10.5, 28.0], "elements": "Si O O O O O Si Si Si O O Si O O O O Si O Si O O Si Si O O O Si O O Si O O Si Si O Si O Si O O Si Si Si O O O O O Si O O O O O O O O O Si O O O Si O Si O Si O O O Si O Hf Hf Hf O O O O O O O O O O O O Hf Hf Hf O O Hf Hf Hf O Hf Hf O Hf Hf O O O O O Hf O O O Hf Hf O Hf O O O Hf O Hf O O O O O O O O Hf O O O O O O Hf Hf Hf O Hf O O O O O Ac Tl Ac O Tl O O", "tags": "11100010111010010101100000010100011110001100100101010010101101101001010122221122211221111112112221212121112211112111221221111222221221212221112211111111", "positions_angstrom": [[9.962, 5.34, 11.378], [9.144, 5.313, 9.913], [4.418, 0.515, 9.841], [1.648, 9.165, 5.651], [3.771, 7.743, 5.273], [7.476, 1.032, 5.914], [3.071, 1.874, 15.129], [8.667, 5.42, 8.327], [8.581, 6.728, 15.147], [10.009, 1.533, 12.648], [4.69, 4.653, 14.101], [5.131, 8.196, 6.06], [3.863, 0.806, 14.187], [7.151, 5.95, 8.207], [3.136, 3.356, 7.216], [9.262, 7.536, 13.899], [9.757, 3.975, 6.304], [8.933, 4.756, 12.468], [4.71, 3.02, 7.188], [2.965, 2.579, 10.585], [2.017, 4.465, 9.289], [0.182, 9.459, 6.267], [2.316, 7.725, 5.969], [6.136, 0.165, 7.936], [9.752, 8.157, 5.929], [8.655, 4.036, 7.493], [6.038, 0.501, 6.376], [5.6, 6.752, 11.614], [9.465, 2.635, 5.499], [2.189, 4.009, 10.853], [4.958, 1.707, 6.25], [1.26, 6.576, 5.55], [10.224, 6.617, 6.114], [4.866, 7.985, 10.962], [2.207, 5.66, 14.269], [4.408, 2.116, 10.065], [1.426, 8.268, 13.676], [5.891, 5.716, 7.218], [1.317, 1.88, 8.518], [0.708, 3.971, 7.022], [5.816, 10.253, 9.443], [3.13, 4.512, 13.671], [0.189, 0.71, 8.676], [9.818, 6.382, 7.686], [1.8, 1.06, 15.747], [0.458, 9.828, 7.842], [9.933, 0.17, 5.551], [5.462, 2.454, 11.326], [9.016, 1.282, 6.267], [0.638, 4.154, 11.346], [6.062, 6.858, 6.044], [10.39, 0.518, 10.239], [9.345, 1.273, 7.888], [4.539, 5.926, 8.11], [5.897, 8.736, 9.915], [2.402, 7.455, 7.579], [1.762, 0.188, 12.121], [9.585, 5.311, 5.376], [0.189, 0.287, 11.894], [3.616, 7.567, 9.961], [4.741, 8.423, 7.63], [4.341, 9.1, 12.0], [10.488, 7.964, 12.938], [5.104, 2.772, 8.732], [6.559, 1.327, 11.762], [5.697, 9.625, 5.553], [1.774, 3.389, 8.087], [0.087, 6.775, 11.77], [5.662, 4.224, 6.618], [4.083, 8.126, 17.513], [3.788, 7.325, 8.386], [6.914, 0.439, 10.483], [4.314, 4.464, 22.287], [7.814, 9.717, 22.306], [6.064, 1.8, 21.191], [7.814, 0.685, 20.913], [2.531, 7.038, 19.176], [7.924, 2.795, 17.202], [6.065, 8.422, 22.675], [4.315, 3.211, 20.703], [7.818, 8.466, 20.72], [8.448, 7.852, 16.343], [1.271, 9.87, 18.251], [6.062, 5.612, 22.72], [6.06, 0.366, 22.727], [2.522, 3.068, 14.12], [5.463, 4.318, 18.017], [3.016, 9.695, 13.31], [4.186, 6.105, 18.315], [2.739, 7.142, 15.456], [9.385, 5.37, 15.404], [4.314, 0.684, 20.905], [0.978, 3.863, 18.724], [0.669, 1.024, 17.402], [4.313, 9.718, 22.302], [0.813, 0.685, 20.906], [0.814, 4.466, 22.293], [7.7, 4.063, 18.666], [4.316, 8.464, 20.719], [4.9, 9.336, 18.723], [7.812, 4.464, 22.291], [6.915, 9.576, 18.186], [2.564, 0.368, 22.723], [4.208, 5.928, 16.322], [4.329, 0.538, 18.081], [2.238, 2.074, 18.937], [2.565, 7.054, 21.2], [9.56, 3.172, 22.666], [9.338, 0.584, 16.68], [7.384, 5.703, 17.455], [4.215, 2.57, 18.287], [0.929, 8.024, 18.479], [9.567, 8.425, 22.676], [6.002, 4.874, 15.891], [9.6, 1.536, 19.089], [2.854, 4.545, 18.466], [7.814, 5.94, 20.907], [9.563, 1.803, 21.195], [1.247, 7.326, 16.691], [9.565, 7.055, 21.201], [2.566, 5.613, 22.72], [7.051, 3.684, 14.749], [9.556, 7.413, 19.026], [6.98, 6.342, 14.773], [3.982, 2.603, 16.291], [2.565, 3.173, 22.658], [0.809, 3.212, 20.709], [9.565, 0.368, 22.727], [2.564, 1.801, 21.189], [7.813, 3.212, 20.706], [3.117, 4.669, 11.999], [9.564, 5.613, 22.721], [0.815, 5.937, 20.907], [6.276, 2.005, 19.052], [0.814, 8.463, 20.719], [7.781, 7.6, 18.161], [0.814, 9.719, 22.302], [6.064, 7.055, 21.199], [6.063, 3.17, 22.66], [7.985, 0.969, 18.115], [5.918, 7.157, 19.097], [0.486, 3.056, 17.03], [4.315, 5.937, 20.902], [2.564, 8.425, 22.673], [9.584, 4.556, 18.924], [6.519, 4.911, 12.571], [6.111, 9.736, 15.042], [9.379, 3.125, 14.962], [10.013, 9.336, 12.198], [8.872, 2.554, 10.906], [3.847, 8.556, 14.735], [7.056, 1.191, 13.195]]}, "structure_after_r2SCAN": {"cell_angstrom": [10.5, 10.5, 28.0], "elements": "Si O O O O O Si Si Si O O Si O O O O Si O Si O O Si Si O O O Si O O Si O O Si Si O Si O Si O O Si Si Si O O O O O Si O O O O O O O O O Si O O O Si O Si O Si O O O Si O Hf Hf Hf O O O O O O O O O O O O Hf Hf Hf O O Hf Hf Hf O Hf Hf O Hf Hf O O O O O Hf O O O Hf Hf O Hf O O O Hf O Hf O O O O O O O O Hf O O O O O O Hf Hf Hf O Hf O O O O O Ac Tl Ac O Tl O O", "tags": "11100010111010010101100000010100011110001100100101010010101101101001010122221122211221111112112221212121112211112111221221111222221221212221112211111111", "positions_angstrom": [[9.88, 5.212, 11.38], [9.103, 5.279, 9.895], [4.343, 0.476, 9.72], [1.648, 9.165, 5.651], [3.771, 7.743, 5.273], [7.476, 1.032, 5.914], [2.853, 1.807, 14.951], [8.667, 5.42, 8.327], [8.406, 6.526, 15.05], [9.784, 1.4, 12.555], [4.515, 4.538, 13.984], [5.131, 8.196, 6.06], [3.698, 0.772, 14.037], [7.151, 5.95, 8.207], [3.136, 3.356, 7.216], [9.114, 7.404, 13.842], [9.757, 3.975, 6.304], [8.814, 4.579, 12.392], [4.71, 3.02, 7.188], [2.904, 2.546, 10.5], [1.992, 4.488, 9.26], [0.182, 9.459, 6.267], [2.316, 7.725, 5.969], [6.136, 0.165, 7.936], [9.752, 8.157, 5.929], [8.655, 4.036, 7.493], [6.038, 0.501, 6.376], [5.526, 6.863, 11.717], [9.465, 2.635, 5.499], [2.108, 3.961, 10.799], [4.958, 1.707, 6.25], [1.26, 6.576, 5.55], [10.224, 6.617, 6.114], [4.828, 8.038, 10.953], [2.058, 5.615, 14.151], [4.349, 2.061, 10.022], [1.288, 8.21, 13.65], [5.891, 5.716, 7.218], [1.317, 1.88, 8.518], [0.708, 3.971, 7.022], [5.769, 10.219, 9.419], [2.961, 4.454, 13.571], [0.189, 0.71, 8.676], [9.818, 6.382, 7.686], [1.584, 0.965, 15.554], [0.458, 9.828, 7.842], [9.933, 0.17, 5.551], [5.334, 2.324, 11.352], [9.016, 1.282, 6.267], [0.551, 4.025, 11.259], [6.062, 6.858, 6.044], [10.322, 0.445, 10.195], [9.345, 1.273, 7.888], [4.539, 5.926, 8.11], [5.873, 8.693, 9.856], [2.402, 7.455, 7.579], [1.6, 0.098, 12.091], [9.585, 5.311, 5.376], [0.028, 0.172, 11.853], [3.59, 7.574, 9.956], [4.741, 8.423, 7.63], [4.334, 9.252, 11.9], [10.363, 7.851, 12.913], [5.104, 2.772, 8.732], [6.355, 1.156, 11.855], [5.697, 9.625, 5.553], [1.774, 3.389, 8.087], [0.021, 6.631, 11.791], [5.662, 4.224, 6.618], [3.531, 7.94, 17.297], [3.788, 7.325, 8.386], [6.806, 0.379, 10.533], [3.872, 4.186, 22.023], [7.372, 9.438, 22.041], [5.622, 1.522, 20.926], [7.372, 0.406, 20.648], [2.055, 6.716, 18.913], [7.453, 2.651, 16.959], [5.624, 8.144, 22.41], [3.873, 2.933, 20.438], [7.376, 8.188, 20.455], [8.201, 7.677, 16.223], [0.807, 9.631, 18.007], [5.62, 5.333, 22.455], [5.619, 0.087, 22.462], [2.314, 3.007, 13.947], [5.124, 4.137, 17.909], [2.921, 9.645, 13.232], [3.794, 5.86, 18.106], [2.526, 7.123, 15.338], [9.176, 5.174, 15.332], [3.872, 0.406, 20.641], [0.611, 3.665, 18.496], [0.357, 0.824, 17.153], [3.872, 9.44, 22.038], [0.372, 0.407, 20.641], [0.372, 4.187, 22.028], [7.342, 3.879, 18.478], [3.875, 8.185, 20.454], [4.454, 9.159, 18.43], [7.371, 4.186, 22.026], [6.48, 9.383, 17.855], [2.122, 0.09, 22.459], [3.991, 5.79, 16.144], [3.834, 0.328, 17.804], [1.804, 1.831, 18.689], [2.124, 6.776, 20.935], [9.119, 2.894, 22.401], [9.01, 0.471, 16.356], [7.052, 5.532, 17.295], [3.85, 2.371, 18.097], [0.5, 7.769, 18.194], [9.125, 8.146, 22.411], [5.748, 4.664, 15.739], [9.127, 1.274, 18.821], [2.522, 4.258, 18.212], [7.373, 5.661, 20.643], [9.122, 1.524, 20.93], [0.88, 7.166, 16.407], [9.124, 6.777, 20.936], [2.124, 5.335, 22.456], [6.804, 3.58, 14.507], [9.148, 7.163, 18.805], [6.795, 6.198, 14.633], [3.766, 2.536, 16.1], [2.124, 2.894, 22.393], [0.368, 2.934, 20.444], [9.123, 0.089, 22.462], [2.122, 1.523, 20.924], [7.372, 2.934, 20.441], [3.025, 4.66, 11.908], [9.122, 5.334, 22.456], [0.374, 5.659, 20.642], [5.82, 1.705, 18.804], [0.373, 8.185, 20.454], [7.374, 7.428, 17.981], [0.372, 9.441, 22.037], [5.623, 6.777, 20.934], [5.621, 2.892, 22.395], [7.582, 0.784, 17.734], [5.478, 6.97, 18.84], [0.098, 2.845, 16.835], [3.874, 5.659, 20.637], [2.122, 8.147, 22.408], [9.214, 4.337, 18.746], [6.357, 4.842, 12.439], [6.307, 9.007, 14.438], [9.087, 2.874, 14.719], [9.878, 9.197, 12.124], [8.72, 2.454, 10.7], [3.753, 8.435, 14.565], [6.972, 1.063, 13.236]]}, "run_times": ["melt and quench of 2 cells with the learned potential PET-MAD, 64 runs (152 atoms): 2,760 to 8,044 s each on 4 vCPUs (AMD EPYC).", "r²SCAN relaxation, 127 runs (152 atoms): 263 to 1,882 s each on 16 vCPUs (AMD EPYC, Intel Xeon).", "HSE06 single point, 4 runs (152 atoms): 665 to 1,235 s each on 16 vCPUs (AMD EPYC, Intel Xeon)."]}